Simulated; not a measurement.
{"material": "amorphous SiO₂/largely crystalline HfO₂ with an oxide layer of 75% Dy and 25% Gd", "family": "dipole layers between amorphous silica and largely crystalline hafnia", "design": {"dopant": "Gd", "codopant": "Dy", "share": 75}, "added_cations_1e14_per_cm2": {"Dy": 5.44, "Gd": 1.81}, "method": "Learned potentials made this structure. NEP89 quenched the two films, and PET-MAD relaxed them, and then, with every mass set to 25 u, melted the middle of the stack at 5000 K, held it at 3200 K for 4.5 ps, cooled it to 1400 K in 9 ps and then to 100 K, and relaxed it. r²SCAN in VASP at 420 eV (PAW, Γ point, dipole correction) then relaxed it for up to 12 steps, towards 0.12 eV/Å. Atoms tagged 0 stayed where the potentials put them, and those tagged 2 moved as one body. A threshold shift is the vacuum step of a blank, which is the same stack with a layer of HfO₂, less this stack's. The learned potential is poor for open 4f shells, so it melted Y in place of Dy, and only the DFT relaxation tells the two apart. There Dy is trivalent, with its 4f electrons held in the core, so their levels are left out of the gap. The learned potential is poor for open 4f shells, so it melted Y in place of Gd, and only the DFT relaxation tells the two apart. There Gd is trivalent, with its 4f electrons held in the core, so their levels are left out of the gap. Our DFT code has no PAW file of Eu, Gd or Yb with 4f in the core, so VASP calculated these cells. The undoped ones are our DFT code's.", "check_against_measurements": "This method missed its check: for six elements, differences between mean shifts were 0.32 V off, where 0.25 was allowed and predicting no change gives 0.44. That supports a large change's direction, and not its size. The other quantities are unchecked. Measured with Dy alone, in other stacks: about −0.25 V from a 1 nm cap, of which an unknown share reached the interface (Van Elshocht et al., Journal of Vacuum Science and Technology B 27, 209, 2009). Measured with Gd alone, in other stacks: about −0.35 V from a cap of unknown dose, though +0.11 V without the gate's silicon overlayer (Caraveo-Frescas et al., Applied Physics Letters, 2012).", "limits": "There is no silicon channel, gate metal or fixed charge, and the layer was put at the interface by hand. The potentials have no explicit long-range electrostatics. PET-MAD's energies favour large dipoles more than r²SCAN's do, so it probably exaggerates differences between layers. The slab's free faces can set its gap. The melt's height is fixed by an assumed volume for each oxide, which the added thickness mostly repeats.", "note": "This is one small glass. Its step scatters from glass to glass by 0.6 to 1.2 V, depending on the layer, so only the mean of many is a prediction. A state's shares are of its weight inside VASP's PAW spheres, and another division would give other shares.", "caution": "Some of these results are doubtful; see the notes after them.", "zero_of_the_shifts": "The blank only adds HfO₂ to HfO₂, which should shift nothing, yet its vacuum step lies 0.26 ± 0.05 V from that of the stack with no layer, for an unknown cause. So the zero of these shifts is unsure by about that much, and those from the blank were mostly more negative than the measured ones.", "threshold_shift_of_all_cells_V": {"mean": -0.451, "standard_error": 0.075, "cells": 128, "mean_from_the_stack_with_no_layer": -0.186}, "r2SCAN": {"vacuum_step_hafnia_less_silica_eV": -0.748, "slab_gap_eV": 3.957, "highest_filled_state_shares": {"Si": 0.0, "O": 0.94, "Hf": 0.05, "Dy": 0.01, "Gd": 0.0}, "lowest_empty_state_shares": {"Si": 0.01, "O": 0.12, "Hf": 0.11, "Dy": 0.3, "Gd": 0.45}, "threshold_shift_V": -0.732, "largest_force_left_eV_per_angstrom": 0.09, "dopants": {"Dy": {"effective_coordination_number": 5.89, "oxygen_bond_angstrom": 2.269, "share_of_its_oxygens_on_Si": 0.25, "share_of_its_oxygens_on_Hf": 0.79}, "Gd": {"effective_coordination_number": 5.56, "oxygen_bond_angstrom": 2.312, "share_of_its_oxygens_on_Si": 0.4, "share_of_its_oxygens_on_Hf": 0.6}}, "Si_O_Si_bridges": 44, "oxygens_on_one_Si": 8, "O_O_bonds": 0}, "structure_from_the_learned_potentials": {"cell_angstrom": [10.5, 10.5, 29.0], "elements": "Si O Si O O O O O O Si O O Si O O O Si O O O Si O O O Si O O O O O Si O Si Si Si Si Si Si O O O O O Si Si O O O Si O O Si O Si Si O O Si O Si O O O O Si O O O O O Si O O Hf O O O O O O O O Hf Hf O Hf O O Hf O O O O O O O O O Hf Hf Hf Hf Hf Hf Hf O Hf O O O O O Hf Hf Hf Hf O O O Hf O O O Hf O O O Hf O O O O O Hf Hf O O O O Hf O Hf O O Dy O Gd Dy Dy Dy Dy O O O O O O O O O O O Gd Dy", "tags": "00101001100001000111111100000101000011100011011011010110011001000110111021122122111211212121211222121211122111121121221122221122221212211212122111111111111111111111", "positions_angstrom": [[4.132, 8.754, 5.958], [2.688, 8.373, 5.256], [0.165, 8.339, 12.819], [7.721, 10.191, 6.319], [3.3, 10.411, 12.838], [3.812, 10.216, 6.566], [1.936, 1.716, 6.076], [4.053, 2.88, 10.196], [5.263, 8.847, 11.95], [5.612, 3.394, 6.67], [0.353, 2.418, 8.166], [10.269, 0.332, 6.672], [8.254, 7.881, 8.493], [9.307, 2.975, 10.349], [8.756, 3.938, 7.928], [3.432, 5.638, 8.376], [9.342, 2.672, 8.76], [2.075, 1.088, 10.8], [4.731, 3.785, 12.989], [6.78, 3.15, 10.609], [5.681, 7.743, 13.037], [5.165, 5.095, 10.663], [8.092, 3.135, 12.872], [1.282, 6.267, 9.94], [0.407, 1.832, 6.628], [3.043, 1.366, 8.346], [9.001, 9.326, 8.476], [4.945, 4.82, 6.246], [0.233, 7.231, 5.577], [1.49, 7.391, 12.576], [9.237, 6.753, 6.016], [3.197, 7.552, 10.352], [8.638, 3.799, 6.301], [2.546, 6.866, 9.001], [3.883, 5.871, 6.821], [1.753, 7.31, 6.103], [2.123, 6.634, 11.303], [8.168, 3.632, 11.347], [4.566, 0.427, 10.581], [9.83, 2.774, 5.8], [2.514, 5.866, 5.926], [5.71, 3.415, 8.274], [10.048, 1.506, 15.233], [1.838, 0.463, 12.281], [7.04, 8.724, 6.1], [8.395, 5.262, 11.362], [0.674, 9.825, 12.32], [8.46, 1.379, 8.282], [5.438, 3.665, 9.873], [10.021, 8.271, 14.299], [4.424, 7.41, 6.846], [8.247, 6.868, 11.435], [5.634, 8.903, 5.296], [4.388, 5.066, 12.117], [1.088, 1.326, 14.847], [9.16, 6.843, 7.639], [8.917, 5.226, 5.588], [3.421, 1.418, 9.933], [7.831, 7.384, 9.958], [3.354, 1.25, 6.777], [6.888, 8.104, 7.622], [9.591, 7.687, 11.789], [7.098, 3.296, 6.004], [4.581, 2.198, 6.266], [8.854, 0.055, 7.432], [5.371, 8.353, 14.533], [5.872, 0.628, 13.11], [1.863, 7.658, 7.723], [7.189, 7.257, 12.641], [4.754, 6.395, 13.068], [4.805, 10.394, 12.109], [8.114, 7.74, 5.353], [9.24, 1.522, 23.69], [6.905, 1.525, 18.188], [0.192, 4.994, 19.338], [6.431, 1.52, 23.74], [9.24, 5.025, 23.687], [0.232, 8.635, 19.75], [1.501, 3.271, 21.928], [3.996, 8.521, 23.691], [5.384, 8.496, 19.512], [2.383, 6.589, 18.31], [6.928, 8.53, 18.149], [0.035, 10.269, 23.316], [1.338, 10.236, 15.102], [4.275, 3.336, 19.651], [3.991, 1.527, 23.686], [7.398, 1.665, 15.975], [7.868, 1.522, 22.217], [5.427, 1.404, 19.627], [4.032, 6.77, 21.731], [3.037, 4.953, 20.156], [9.246, 8.523, 23.69], [5.262, 4.629, 15.78], [5.682, 10.199, 17.425], [3.988, 5.025, 23.691], [6.43, 5.02, 23.741], [4.026, 3.278, 21.731], [1.64, 8.549, 18.2], [5.285, 6.771, 23.317], [6.486, 5.02, 17.445], [2.619, 5.022, 22.215], [9.38, 3.388, 19.632], [1.356, 4.86, 17.658], [4.089, 6.665, 19.515], [6.751, 3.272, 21.927], [0.038, 6.771, 23.312], [0.184, 2.976, 17.82], [10.458, 5.14, 16.298], [8.086, 1.57, 19.969], [2.895, 1.547, 20.096], [9.277, 3.27, 21.733], [3.891, 3.218, 16.289], [1.522, 1.567, 18.534], [7.868, 5.022, 22.216], [4.281, 10.219, 19.606], [9.28, 10.27, 21.733], [1.181, 5.022, 23.738], [7.772, 4.954, 15.802], [9.538, 10.273, 19.644], [1.18, 1.52, 23.744], [6.437, 8.523, 23.742], [6.754, 10.27, 21.924], [5.28, 3.272, 23.314], [2.135, 1.966, 15.939], [5.41, 5.048, 19.352], [6.756, 6.773, 21.93], [5.288, 10.27, 23.315], [1.504, 10.272, 21.928], [4.03, 10.268, 21.734], [0.146, 1.542, 19.96], [9.28, 6.773, 21.73], [2.826, 3.251, 18.125], [2.623, 8.523, 22.217], [2.617, 1.522, 22.217], [2.909, 8.549, 19.975], [2.714, 4.891, 16.066], [1.507, 6.773, 21.922], [2.875, 8.328, 16.44], [0.031, 3.27, 23.317], [2.916, 10.451, 18.072], [7.872, 8.522, 22.218], [1.187, 8.52, 23.74], [8.052, 8.63, 19.931], [9.808, 9.816, 16.116], [4.716, 1.584, 15.369], [6.462, 10.297, 15.281], [4.027, 6.647, 15.674], [9.16, 3.29, 16.146], [9.049, 6.758, 15.836], [3.346, 10.317, 15.868], [1.421, 1.673, 13.301], [7.859, 6.68, 17.885], [2.801, 5.291, 11.887], [8.199, 4.946, 20.17], [5.377, 3.065, 17.761], [7.964, 3.363, 18.051], [5.289, 6.818, 17.488], [7.795, 8.745, 16.069], [10.449, 7.888, 17.208], [8.225, 10.346, 18.039], [0.416, 10.448, 17.918], [6.271, 2.784, 13.991], [9.429, 6.775, 19.546]]}, "structure_after_r2SCAN": {"cell_angstrom": [10.5, 10.5, 29.0], "elements": "Si O Si O O O O O O Si O O Si O O O Si O O O Si O O O Si O O O O O Si O Si Si Si Si Si Si O O O O O Si Si O O O Si O O Si O Si Si O O Si O Si O O O O Si O O O O O Si O O Hf O O O O O O O O Hf Hf O Hf O O Hf O O O O O O O O O Hf Hf Hf Hf Hf Hf Hf O Hf O O O O O Hf Hf Hf Hf O O O Hf O O O Hf O O O Hf O O O O O Hf Hf O O O O Hf O Hf O O Dy O Gd Dy Dy Dy Dy O O O O O O O O O O O Gd Dy", "tags": "00101001100001000111111100000101000011100011011011010110011001000110111021122122111211212121211222121211122111121121221122221122221212211212122111111111111111111111", "positions_angstrom": [[4.132, 8.754, 5.958], [2.688, 8.373, 5.256], [0.245, 8.224, 12.616], [7.721, 10.191, 6.319], [3.462, 10.225, 12.643], [3.812, 10.216, 6.566], [1.936, 1.716, 6.076], [4.184, 2.772, 10.232], [5.373, 8.668, 11.697], [5.612, 3.394, 6.67], [0.353, 2.418, 8.166], [10.269, 0.332, 6.672], [8.254, 7.881, 8.493], [9.418, 2.954, 10.334], [8.756, 3.938, 7.928], [3.432, 5.638, 8.376], [9.342, 2.672, 8.76], [2.182, 0.971, 10.685], [4.782, 3.641, 12.884], [6.888, 3.119, 10.631], [5.72, 7.64, 12.878], [5.238, 5.041, 10.609], [8.364, 3.053, 12.837], [1.302, 6.194, 9.907], [0.407, 1.832, 6.628], [3.043, 1.366, 8.346], [9.001, 9.326, 8.476], [4.945, 4.82, 6.246], [0.233, 7.231, 5.577], [1.531, 7.216, 12.545], [9.237, 6.753, 6.016], [3.206, 7.499, 10.365], [8.638, 3.799, 6.301], [2.546, 6.866, 9.001], [3.883, 5.871, 6.821], [1.753, 7.31, 6.103], [2.167, 6.497, 11.264], [8.305, 3.593, 11.336], [4.674, 0.285, 10.365], [9.83, 2.774, 5.8], [2.514, 5.866, 5.926], [5.71, 3.415, 8.274], [10.179, 1.137, 14.978], [1.978, 0.284, 12.12], [7.04, 8.724, 6.1], [8.464, 5.222, 11.345], [0.803, 9.66, 12.065], [8.46, 1.379, 8.282], [5.533, 3.6, 9.876], [10.029, 8.114, 14.042], [4.424, 7.41, 6.846], [8.291, 6.822, 11.361], [5.634, 8.903, 5.296], [4.44, 4.93, 12.043], [1.227, 1.008, 14.63], [9.16, 6.843, 7.639], [8.917, 5.226, 5.588], [3.526, 1.346, 9.875], [7.78, 7.333, 9.921], [3.354, 1.25, 6.777], [6.888, 8.104, 7.622], [9.668, 7.628, 11.562], [7.098, 3.296, 6.004], [4.581, 2.198, 6.266], [8.854, 0.055, 7.432], [5.307, 8.334, 14.308], [6.075, 0.464, 12.801], [1.863, 7.658, 7.723], [7.274, 7.194, 12.613], [4.828, 6.269, 12.974], [4.968, 10.236, 11.872], [8.114, 7.74, 5.353], [9.559, 1.206, 23.201], [7.163, 1.252, 17.836], [0.486, 4.684, 18.922], [6.75, 1.204, 23.251], [9.56, 4.709, 23.199], [0.524, 8.323, 19.349], [1.82, 2.955, 21.44], [4.315, 8.205, 23.202], [5.658, 8.174, 19.092], [2.683, 6.235, 17.778], [7.187, 8.243, 17.762], [0.354, 9.953, 22.828], [1.49, 9.908, 14.705], [4.535, 3.018, 19.211], [4.31, 1.211, 23.197], [7.56, 1.492, 15.647], [8.188, 1.206, 21.728], [5.718, 1.108, 19.267], [4.351, 6.454, 21.242], [3.33, 4.655, 19.69], [9.566, 8.207, 23.202], [5.41, 4.307, 15.486], [5.965, 9.958, 17.165], [4.307, 4.709, 23.203], [6.749, 4.704, 23.252], [4.345, 2.962, 21.242], [1.892, 8.229, 17.797], [5.604, 6.456, 22.828], [6.696, 4.706, 17.086], [2.939, 4.707, 21.726], [9.678, 3.084, 19.171], [1.553, 4.53, 17.216], [4.366, 6.352, 19.057], [7.07, 2.956, 21.438], [0.357, 6.456, 22.824], [0.431, 2.676, 17.369], [10.598, 4.883, 15.928], [8.396, 1.273, 19.525], [3.19, 1.211, 19.593], [9.596, 2.954, 21.244], [4.056, 2.866, 15.931], [1.818, 1.234, 18.045], [8.187, 4.706, 21.728], [4.586, 9.922, 19.094], [9.599, 9.954, 21.244], [1.501, 4.706, 23.249], [7.888, 4.628, 15.352], [9.852, 9.971, 19.196], [1.5, 1.205, 23.255], [6.756, 8.207, 23.254], [7.074, 9.955, 21.436], [5.6, 2.956, 22.826], [2.296, 1.561, 15.734], [5.692, 4.72, 18.941], [7.075, 6.457, 21.441], [5.607, 9.954, 22.826], [1.823, 9.956, 21.44], [4.35, 9.952, 21.245], [0.443, 1.234, 19.47], [9.6, 6.457, 21.242], [3.05, 2.98, 17.73], [2.942, 8.207, 21.728], [2.936, 1.206, 21.729], [3.2, 8.209, 19.476], [2.831, 4.468, 15.579], [1.826, 6.458, 21.434], [2.91, 7.992, 15.969], [0.35, 2.954, 22.828], [3.206, 10.091, 17.58], [8.192, 8.206, 21.729], [1.507, 8.204, 23.251], [8.354, 8.334, 19.46], [9.964, 9.474, 15.83], [4.881, 1.273, 15.041], [6.688, 10.13, 14.947], [4.073, 6.28, 15.42], [9.358, 3.028, 15.71], [9.162, 6.452, 15.455], [3.546, 9.877, 15.299], [1.582, 1.498, 13.134], [8.039, 6.344, 17.467], [2.859, 5.151, 11.804], [8.504, 4.636, 19.696], [5.603, 2.718, 17.375], [8.214, 3.098, 17.635], [5.462, 6.489, 17.11], [7.91, 8.421, 15.735], [10.59, 7.546, 16.887], [8.519, 10.082, 17.6], [0.718, 10.087, 17.517], [6.465, 2.746, 13.872], [9.71, 6.469, 19.057]]}, "notes_on_the_results": {"known_limit": "Where our DFT code holds a lanthanide's 4f shell in the core, it uses pslibrary's PAW files with an added f projector. That projector was set by agreement with VASP, so a repeat in VASP isn't wholly independent. "}, "run_times": ["melt and quench of 2 cells with the learned potential PET-MAD, 64 runs (164 atoms): 3,601 to 6,739 s each on 4 vCPUs (AMD EPYC).", "r²SCAN relaxation in VASP, 128 runs (164 atoms): 1,107 to 6,938 s each on 16 vCPUs (AMD EPYC, Intel Xeon).", "HSE06 single point in VASP, 4 runs (164 atoms): 1,391 to 2,169 s each on 16 vCPUs (AMD EPYC, Intel Xeon)."]}